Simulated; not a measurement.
{"material": "amorphous Sn₃₈Ga₂₆In₂₀Zn₁₆ oxide", "nominal_atomic_percent": {"Ga": 9.96, "In": 7.66, "O": 61.69, "Sn": 14.56, "Zn": 6.13}, "how_its_cells_were_made": "The learned potential PET-MAD-S 1.6 cooled 6 melts of about 102 atoms (starting temperature 3400 to 3800 K) at 74 to 83 K/ps, with its pressure corrected to DFT's, to 45% of their starting temperature, and then to 300 K in a few ps. VASP, in r²SCAN+rVV10 without spin, then relaxed each glass's atoms and volume at 0 K. Springs kept the hot anions from pairing. So fast a quench leaves more disorder than a real glass has, and the composition may really crystallise or unmix.", "cell": "Number 5 of 6. One cell's values scatter about the glass's.", "atoms_in_the_cell": {"Ga": 10, "In": 8, "O": 63, "Sn": 15, "Zn": 6}, "structure": {"method": "A learned potential's quench, last relaxed in r²SCAN+rVV10 by our DFT code.", "cubic_cell_side_angstrom": 10.793, "positions_angstrom": {"Ga": [[6.3, 5.85, 0.75], [2.53, 5.24, 6.28], [1.6, 2.21, 7.01], [0.35, 9.58, 8.75], [6.66, 7.83, 3.07], [8.07, 6.65, 9.32], [1.06, 1.14, 3.64], [5.51, 5.69, 5.52], [4.9, 8.58, 5.82], [7.19, 2.19, 9.99]], "In": [[3.61, 7.04, 1.4], [6.98, 0.33, 4.82], [7.13, 3.13, 6.89], [10.48, 3.58, 4.76], [6.83, 3.41, 3.37], [9.41, 9.25, 3.51], [8.8, 6.22, 5.58], [0.76, 1.91, 10.21]], "O": [[4.67, 6.9, 6.75], [4.39, 3.85, 9.46], [1.17, 3.99, 6.53], [9.77, 5.94, 8.98], [4.57, 10.29, 1.89], [8.29, 1.67, 5.99], [2.91, 1.04, 4.18], [10.41, 5.66, 4.06], [4.61, 7.42, 9.52], [6.64, 5.62, 9.74], [7.07, 5.21, 2.28], [8.44, 7.22, 3.55], [8.65, 6.61, 0.53], [1.73, 6.66, 5.5], [8.66, 9.94, 5.56], [10.6, 5.0, 1.29], [6.54, 3.15, 0.61], [7.64, 0.6, 0.23], [4.54, 5.23, 0.84], [6.21, 1.76, 8.42], [7.58, 8.5, 9.34], [1.16, 2.96, 3.41], [8.24, 3.24, 8.82], [2.39, 5.67, 2.58], [10.02, 0.63, 3.55], [1.69, 10.63, 2.38], [2.65, 8.73, 0.33], [1.91, 6.21, 10.49], [0.73, 10.35, 7.01], [5.69, 4.54, 7.1], [9.99, 2.29, 0.61], [7.36, 9.57, 3.0], [2.32, 2.25, 8.81], [2.97, 8.13, 3.07], [4.37, 1.43, 10.7], [9.25, 4.28, 6.4], [7.11, 4.89, 4.96], [5.95, 2.27, 5.16], [4.15, 10.33, 8.93], [7.64, 6.78, 7.33], [3.47, 2.02, 6.66], [2.43, 3.25, 0.58], [0.49, 1.63, 5.52], [10.51, 8.47, 10.19], [9.29, 10.21, 8.3], [5.2, 10.1, 4.65], [10.63, 2.01, 8.0], [9.66, 10.07, 1.37], [3.86, 4.6, 5.13], [0.48, 8.72, 4.28], [4.74, 3.01, 2.86], [5.66, 7.34, 4.52], [5.78, 7.51, 1.48], [2.95, 5.51, 8.06], [8.99, 3.49, 3.17], [1.43, 8.18, 8.14], [3.07, 9.17, 5.57], [9.94, 7.82, 6.52], [6.28, 9.33, 6.98], [7.28, 1.36, 2.9], [0.3, 7.65, 1.82], [1.03, 10.68, 10.12], [0.52, 3.99, 9.65]], "Sn": [[8.21, 8.75, 7.26], [4.03, 2.6, 4.75], [9.97, 4.01, 8.23], [1.21, 8.52, 6.18], [9.03, 1.28, 1.91], [10.68, 6.5, 10.77], [2.45, 4.4, 9.66], [4.25, 1.56, 8.64], [9.04, 5.5, 2.41], [1.28, 6.97, 3.52], [0.83, 9.45, 0.98], [4.54, 3.19, 0.83], [3.48, 9.99, 3.57], [9.84, 0.63, 6.63], [5.02, 5.73, 8.49]], "Zn": [[8.62, 9.68, 10.48], [2.75, 7.75, 9.35], [3.78, 10.35, 0.12], [1.42, 4.15, 1.97], [5.55, 9.0, 8.79], [6.34, 0.02, 1.72]]}}, "density": {"method": "The volume that VASP's r²SCAN+rVV10 gave after the learned potential's quench.", "known_error": "It was 4% from the measured density (root mean square) in 45 oxide glasses and dense films.", "g_per_cm3": 6.33}, "thermal_conductivity": {"method": "Calculated by the harmonic theory of Allen and Feldman, in r²SCAN+rVV10 without spin, by our plane-wave PAW DFT code. That relaxed the cell's atoms again at its volume, to 0.003 eV/Å, and found its force constants by perturbation theory, at 500 eV and Γ. They were interpolated to 4×4×4 wavevectors, with the long-ranged forces of the Born charges. A mode's diffusivity sums its couplings to the others by the heat flux, and we gave that sum's delta function a Gaussian's standard deviation of 1.1 meV, which is four spacings of the lower half of the modes. The modes have Bose–Einstein statistics, and the structure is frozen at every temperature. Anharmonicity, the long free paths of sound waves, any electrons' heat and a film's interfaces are left out.", "known_error": "It usually reads low, and it failed its check on films. For about 55 bulk oxide glasses at room temperature, it gave a median 0.8 of the measured value, and 0.65 to 1.1 for eight in ten. About a quarter of those were measured as diffusivities, which we multiplied by our own heat capacities. For 19 oxide and nitride films the median was 0.8 too, but that range was 0.5 to 1.6, and it predicted the changes between one laboratory's films no better than assuming none. In–Zn and In–Ga–Zn oxides read 0.45 to 0.75, and no oxide of Hf or Zr could be checked. Other temperatures are nearly unchecked, and the cold values can be much lower still, as Si₃N₄'s was at 100 K.", "at_300_k_w_per_m_k": 0.812, "along_x_y_and_z_at_300_k_w_per_m_k": [0.821, 0.791, 0.823], "by_temperature_w_per_m_k": {"100 K": 0.434, "150 K": 0.584, "200 K": 0.688, "250 K": 0.761, "300 K": 0.812, "400 K": 0.873, "500 K": 0.907, "600 K": 0.927}}, "dielectric_response": {"method": "Perturbation theory in r²SCAN+rVV10 by our DFT code, on a shifted 2×2×2 mesh, with the ions' part from the harmonic modes at Γ. One soft mode can dominate that part in a cell.", "known_error": "These weren't themselves checked against measurements. In 356 oxide cells both constants were a median 2% above those of a method in VASP, whose static constant erred by about 25% against measured oxides. That one was 1.6 to 1.8 times too high for five of nine films with much La or Zr, and only 0.4 to 0.6 of the four highest measured constants, those of Nb₂O₅, SrTa₂O₆, LaLuO₃ and a bismuth borate.", "electronic_dielectric_constant": 4.18, "static_dielectric_constant": 16.5, "mean_born_charges_e": {"Ga": 3.02, "In": 3.38, "O": -2.08, "Sn": 4.04, "Zn": 2.18}}, "run_times": ["r²SCAN+rVV10 relaxation, perturbation theory with a field and Allen–Feldman sums in our DFT code (102 atoms): 666 s on 16 vCPUs (AMD EPYC)."]}